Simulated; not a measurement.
{"formula": "La10Ge4N3", "space_group": "I4/mmm", "property": "plasma frequency and Fermi velocity", "method": {"name": "r²SCAN", "program": "The DFT code and BoltzTraP2 26.3.1", "known_error": "In our tests on 28 metals, its plasma frequencies missed the measured ones by 13% in the median and were mostly too high, most of all in the magnets Fe and FeSn, at 1.7 and 2.6 times the measured."}, "notes": ["BoltzTraP2 interpolated the bands from 858 irreducible k-points. The sums over the Fermi surface are at 300 K, without spin–orbit coupling. The plasma frequency is Drude's, unscreened. All electrons are taken to have one mean free path λ, which isn't calculated. Correlations that make electrons heavier are left out."], "structure": {"cell": {"a": 5, "c": 35.714}, "sites": [["La", "4c", 0, 0.5, 0], ["La", "4e", 0, 0, 0.0698], ["La", "4e", 0, 0, 0.2156], ["La", "8g", 0, 0.5, 0.14], ["Ge", "4e", 0, 0, 0.3027], ["Ge", "4e", 0, 0, 0.4312], ["N", "2a", 0, 0, 0], ["N", "4e", 0, 0, 0.1451]], "relaxed_in": "r²SCAN", "starting_structure": "a calculated one from the Alexandria database"}, "values": {"plasma_frequency_eV": 3.0, "rms_fermi_velocity_1e5_m_per_s": 3.89, "resistivity_times_mean_free_path_1e-16_ohm_m2": 22.2, "lowest_plasma_frequency_eV": 1.97, "highest_plasma_frequency_eV": 3.4, "resistivity_times_mean_free_path_along_best_axis_1e-16_ohm_m2": 17.9, "resistivity_times_mean_free_path_along_worst_axis_1e-16_ohm_m2": 43.4}, "ground_state": {"method": "r²SCAN", "program": "dft", "energy_above_hull_meV_per_atom": 43, "magnetic_order": "none"}, "notes_on_the_results": {"notes": ["The plasma frequency is 3.40 eV in the ab plane and 1.97 along c, with a root mean square of 3.00. On their own k-mesh, these sums have 0.60 states per eV and atom at the Fermi level.", "The resistivity times λ is 17.9 × 10⁻¹⁶ Ω m² in the ab plane and 43.4 along c, with a harmonic mean of 22.2."]}, "run_times": {"this_property": ["r²SCAN single point with band energies, 9 runs (17 atoms, 128 k-points): from 15 s (bands at 30 k-points) to 2.2 min (bands at 858 k-points) on 16 vCPUs (AMD EPYC), summing to 10 min.", "BoltzTraP2, band interpolation and Boltzmann transport, 5 runs (17 atoms, 11 bands): from 3 s (30 irreducible k-points) to 10 s (858 irreducible k-points) on 4 vCPUs (AMD EPYC), summing to 25 s.", "Together these used 2.7 vCPU-hours."]}}